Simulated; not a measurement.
{"material": "amorphous SiO₂/largely crystalline HfO₂ with an oxide layer of 50% Ag and 50% Y, at 10.9×10¹⁴ cations/cm²", "family": "thinner and thicker dipole layers between amorphous silica and largely crystalline hafnia", "design": {"dopant": "Ag", "codopant": "Y", "share": 50, "cations": 12}, "added_cations_1e14_per_cm2": {"Ag": 5.44, "Y": 5.44}, "method": "Learned potentials made this structure. NEP89 quenched the two films, and PET-MAD relaxed them, and then, with every mass set to 25 u, melted the middle of the stack at 5000 K, held it at 3200 K for 4.5 ps, cooled it to 1400 K in 9 ps and then to 100 K, and relaxed it. r²SCAN at 500 eV (PAW, Γ point, dipole correction) then relaxed it for up to 12 steps, towards 0.12 eV/Å. Atoms tagged 0 stayed where the potentials put them, and those tagged 2 moved as one body. The undoped stacks' and crystalline oxides' values were calculated beforehand in the DFT code, with the same PAW files. A threshold shift is the vacuum step of a blank, which is the same stack with a layer of HfO₂, less this stack's. The blank's layer has as many cations as this one. What HSE06 adds to the blank is taken from a blank with eight. No cell was tested for whether bonds still join the silica to the hafnia.", "check_against_measurements": "At this dose the method failed its check. With La, Al and Y, mean shifts from the blank were 0.37 V off, where predicting no shift gives 0.29, though the three came out in the measured order. From the stack with no layer, which wasn't the check's zero, they were 0.20 V off. The measured values were interpolated or scaled from other doses, and the other elements and quantities are unchecked at this one. No measured shift was compared for Ag. Measured with Y alone, in other stacks: −0.14 V for 0.1 nm of its oxide, and −0.22 V for 0.7 nm (Zheng et al., IEEE Transactions on Electron Devices, 2022).", "limits": "There is no silicon channel, gate metal or fixed charge, and the layer was put at the interface by hand. The potentials have no explicit long-range electrostatics. PET-MAD's energies favour large dipoles more than r²SCAN's do, so it probably exaggerates differences between layers. The slab's free faces can set its gap. The melt's height is fixed by an assumed volume for each oxide, which the added thickness mostly repeats.", "note": "This is one small glass. Its step scatters from glass to glass by 0.6 to 1.2 V, depending on the layer, so only the mean of many is a prediction. A state's shares are as the DFT code divides it among the atoms, and another division would give other shares.", "zero_of_the_shifts": "The blank only adds HfO₂ to HfO₂, which should shift nothing, yet its vacuum step lies 0.41 ± 0.05 V from that of the stack with no layer, for an unknown cause. So the zero of these shifts is unsure by about that much, and those from the blank were mostly more negative than the measured ones.", "threshold_shift_of_all_cells_V": {"mean": -1.019, "standard_error": 0.088, "cells": 117, "mean_from_the_stack_with_no_layer": -0.579}, "r2SCAN": {"vacuum_step_hafnia_less_silica_eV": 0.309, "slab_gap_eV": 1.601, "highest_filled_state_shares": {"O": 0.47, "Si": 0.0, "Hf": 0.02, "Ag": 0.5, "Y": 0.01}, "lowest_empty_state_shares": {"O": 0.47, "Si": 0.04, "Hf": 0.01, "Ag": 0.45, "Y": 0.03}, "threshold_shift_V": -2.225, "largest_force_left_eV_per_angstrom": 0.256, "dopants": {"Ag": {"effective_coordination_number": 3.32, "oxygen_bond_angstrom": 2.323, "share_of_its_oxygens_on_Si": 0.56, "share_of_its_oxygens_on_Hf": 0.44}, "Y": {"effective_coordination_number": 4.92, "oxygen_bond_angstrom": 2.256, "share_of_its_oxygens_on_Si": 0.36, "share_of_its_oxygens_on_Hf": 0.5}}, "Si_O_Si_bridges": 44, "oxygens_on_one_Si": 8, "O_O_bonds": 0}, "structure_from_the_learned_potentials": {"cell_angstrom": [10.5, 10.5, 30.0], "elements": "O Si Si Si O O O Si O O O Si Si O Si O Si Si Si O Si O O Si O O O Si Si O O O O O Si O O Si O O Si O O O O Si O O Si O O O O Si O Si O O O Si Si O O Si O O O O O O O O O O O O O O O Hf O O O Hf O O O Hf O O Hf O Hf O O O O Hf O O O Hf O O Hf O O Hf Hf Hf O O O Hf O Hf O O O O O Hf Hf Hf Hf O O O Hf Hf O O Hf O O O Hf Hf Hf O Hf O O O O Ag O O O O Ag Ag Ag Ag O Y O Ag Y O Y O O Y O Y Y O", "tags": "001111000001101110010001101001100011101001111100110101001111100011011110122121111112121212212111211222211221211221212212121221111222122211212221111111111111111111111111", "positions_angstrom": [[3.377, 3.662, 5.944], [4.443, 4.417, 6.927], [6.934, 6.319, 9.122], [4.935, 2.038, 16.005], [8.221, 7.39, 12.853], [1.479, 6.763, 12.143], [4.053, 10.207, 8.392], [3.452, 9.07, 7.389], [10.32, 10.194, 5.757], [0.429, 7.787, 7.04], [9.6, 4.135, 7.255], [3.011, 10.245, 12.108], [4.819, 0.3, 9.738], [0.727, 4.237, 5.3], [5.204, 5.249, 11.377], [4.229, 1.766, 9.658], [0.997, 8.072, 11.323], [1.226, 7.245, 8.389], [0.24, 4.218, 8.374], [2.552, 4.548, 13.375], [5.361, 7.169, 6.872], [0.87, 9.965, 8.212], [9.397, 2.346, 5.266], [8.873, 9.007, 12.834], [0.847, 1.252, 9.982], [4.699, 8.564, 6.485], [8.277, 2.125, 11.04], [9.644, 3.925, 5.668], [10.428, 0.563, 8.887], [2.1, 9.241, 11.258], [9.074, 0.045, 9.616], [4.219, 6.012, 6.805], [7.773, 5.666, 7.899], [6.551, 6.678, 5.88], [1.432, 2.232, 11.082], [4.673, 3.736, 11.211], [9.982, 3.761, 9.72], [0.819, 9.331, 6.712], [3.571, 2.967, 16.173], [2.749, 7.837, 8.227], [1.814, 3.294, 6.146], [7.921, 6.767, 10.35], [4.633, 1.516, 14.484], [2.381, 1.33, 12.077], [6.459, 5.561, 12.407], [2.755, 6.082, 12.945], [6.019, 4.172, 6.535], [0.948, 5.666, 8.485], [7.899, 0.546, 10.614], [6.463, 0.385, 9.837], [9.992, 1.498, 7.634], [10.215, 8.768, 12.004], [1.41, 1.772, 5.736], [3.846, 3.278, 9.871], [2.364, 9.515, 6.261], [7.235, 5.285, 6.39], [3.122, 6.986, 14.234], [2.295, 3.396, 10.375], [0.606, 7.737, 9.801], [9.372, 3.359, 11.165], [7.923, 6.104, 11.85], [4.112, 3.984, 8.452], [5.928, 7.349, 8.4], [10.37, 1.303, 6.052], [5.883, 5.394, 9.916], [0.2, 2.826, 11.976], [1.483, 3.366, 7.744], [7.888, 10.041, 11.934], [4.399, 10.23, 11.224], [8.82, 4.738, 11.857], [4.0, 6.202, 11.828], [8.346, 4.826, 5.273], [8.706, 0.781, 17.14], [3.401, 5.376, 22.916], [10.4, 0.125, 22.913], [5.16, 4.066, 20.707], [6.9, 7.904, 22.726], [5.237, 5.604, 17.219], [6.926, 6.849, 19.146], [3.447, 8.188, 20.581], [5.142, 6.794, 21.027], [5.157, 9.342, 20.781], [0.976, 8.476, 15.974], [10.401, 3.902, 24.302], [1.578, 6.749, 21.051], [8.649, 2.609, 24.673], [8.724, 6.771, 21.051], [1.65, 1.239, 23.196], [3.237, 1.686, 19.056], [5.15, 7.861, 24.681], [3.401, 3.901, 24.299], [1.67, 4.042, 20.886], [5.152, 1.238, 23.196], [9.025, 9.563, 14.302], [3.364, 6.817, 19.101], [6.292, 2.957, 15.957], [3.399, 2.65, 22.712], [8.666, 0.298, 19.289], [5.156, 1.518, 20.938], [1.654, 5.049, 24.733], [3.4, 0.123, 22.91], [8.651, 6.494, 23.213], [1.65, 2.608, 24.666], [7.006, 4.297, 18.965], [1.681, 5.5, 19.408], [8.651, 10.305, 24.73], [10.401, 5.378, 22.92], [6.859, 8.241, 20.6], [10.4, 9.158, 24.308], [1.661, 0.21, 19.317], [0.031, 1.738, 19.0], [5.151, 2.607, 24.668], [10.393, 2.654, 22.715], [8.652, 5.528, 19.401], [5.151, 5.048, 24.731], [10.382, 8.204, 20.582], [10.392, 7.905, 22.727], [8.648, 7.862, 24.688], [1.623, 1.483, 21.069], [6.899, 2.652, 22.713], [6.879, 9.706, 18.99], [8.65, 1.242, 23.198], [6.894, 2.969, 20.617], [5.153, 6.49, 23.209], [6.902, 3.901, 24.301], [8.697, 1.493, 21.008], [7.05, 1.764, 19.0], [10.358, 9.635, 18.983], [5.093, 5.554, 19.193], [3.401, 9.157, 24.305], [6.903, 5.377, 22.918], [1.652, 10.304, 24.727], [10.416, 2.925, 20.64], [5.15, 10.304, 24.728], [1.648, 7.862, 24.68], [8.652, 5.05, 24.734], [3.404, 2.943, 20.61], [5.094, 0.332, 19.204], [6.901, 9.156, 24.307], [8.627, 4.054, 20.877], [1.651, 6.491, 23.21], [6.902, 0.124, 22.913], [3.398, 7.902, 22.724], [8.63, 9.297, 20.779], [10.392, 4.35, 19.134], [7.01, 9.891, 16.444], [1.691, 0.459, 17.281], [5.088, 0.895, 17.145], [3.307, 4.281, 18.992], [5.374, 8.532, 15.772], [3.337, 5.648, 16.141], [6.024, 10.473, 13.754], [5.874, 5.097, 15.122], [7.046, 7.043, 16.838], [1.652, 9.239, 20.782], [0.011, 6.671, 16.782], [8.715, 5.374, 17.172], [6.514, 7.778, 14.255], [10.485, 0.06, 16.013], [0.9, 2.118, 15.409], [3.141, 8.761, 15.486], [10.394, 6.907, 18.956], [3.064, 9.929, 13.657], [2.595, 2.538, 14.161], [3.454, 9.613, 19.004], [7.873, 3.03, 17.326], [1.777, 2.746, 17.4], [1.454, 5.219, 17.242]]}, "structure_after_r2SCAN": {"cell_angstrom": [10.5, 10.5, 30.0], "elements": "O Si Si Si O O O Si O O O Si Si O Si O Si Si Si O Si O O Si O O O Si Si O O O O O Si O O Si O O Si O O O O Si O O Si O O O O Si O Si O O O Si Si O O Si O O O O O O O O O O O O O O O Hf O O O Hf O O O Hf O O Hf O Hf O O O O Hf O O O Hf O O Hf O O Hf Hf Hf O O O Hf O Hf O O O O O Hf Hf Hf Hf O O O Hf Hf O O Hf O O O Hf Hf Hf O Hf O O O O Ag O O O O Ag Ag Ag Ag O Y O Ag Y O Y O O Y O Y Y O", "tags": "001111000001101110010001101001100011101001111100110101001111100011011110122121111112121212212111211222211221211221212212121221111222122211212221111111111111111111111111", "positions_angstrom": [[3.377, 3.662, 5.944], [4.443, 4.417, 6.927], [6.954, 6.332, 9.104], [5.481, 2.003, 15.446], [8.396, 7.394, 12.764], [1.458, 6.802, 12.102], [4.053, 10.207, 8.392], [3.452, 9.07, 7.389], [10.32, 10.194, 5.757], [0.429, 7.787, 7.04], [9.6, 4.135, 7.255], [3.072, 10.301, 12.156], [4.831, 0.302, 9.742], [0.727, 4.237, 5.3], [5.198, 5.312, 11.266], [4.263, 1.782, 9.658], [1.036, 8.136, 11.303], [1.226, 7.245, 8.389], [0.24, 4.218, 8.374], [2.729, 4.722, 13.234], [5.361, 7.169, 6.872], [0.87, 9.965, 8.212], [9.397, 2.346, 5.266], [8.933, 9.007, 12.77], [0.844, 1.27, 9.955], [4.699, 8.564, 6.485], [8.269, 2.116, 11.005], [9.644, 3.925, 5.668], [10.428, 0.563, 8.887], [2.194, 9.246, 11.327], [9.066, 0.041, 9.577], [4.219, 6.012, 6.805], [7.773, 5.666, 7.899], [6.551, 6.678, 5.88], [1.412, 2.252, 11.054], [4.648, 3.793, 11.205], [9.962, 3.764, 9.699], [0.819, 9.331, 6.712], [4.183, 2.984, 15.74], [2.749, 7.837, 8.227], [1.814, 3.294, 6.146], [7.947, 6.809, 10.29], [5.169, 1.684, 13.869], [2.427, 1.368, 11.962], [6.462, 5.685, 12.281], [2.847, 6.264, 12.835], [6.019, 4.172, 6.535], [0.948, 5.666, 8.485], [7.902, 0.534, 10.594], [6.474, 0.376, 9.802], [9.992, 1.498, 7.634], [10.265, 8.911, 11.889], [1.41, 1.772, 5.736], [3.837, 3.281, 9.869], [2.364, 9.515, 6.261], [7.235, 5.285, 6.39], [3.247, 7.258, 14.024], [2.28, 3.412, 10.34], [0.64, 7.781, 9.784], [9.348, 3.355, 11.142], [7.988, 6.165, 11.796], [4.112, 3.984, 8.452], [5.928, 7.349, 8.4], [10.37, 1.303, 6.052], [5.948, 5.326, 9.839], [0.178, 2.829, 11.943], [1.483, 3.366, 7.744], [7.914, 10.014, 11.885], [4.436, 10.249, 11.224], [8.788, 4.738, 11.818], [4.022, 6.344, 11.596], [8.346, 4.826, 5.273], [9.351, 1.007, 16.719], [3.978, 5.463, 22.345], [10.976, 0.212, 22.342], [5.728, 4.133, 20.178], [7.476, 7.99, 22.154], [5.804, 5.544, 16.738], [7.48, 6.895, 18.592], [3.997, 8.246, 20.003], [5.702, 6.886, 20.465], [5.689, 9.431, 20.147], [1.369, 8.632, 15.742], [10.977, 3.989, 23.73], [2.151, 6.861, 20.479], [9.225, 2.695, 24.102], [9.298, 6.865, 20.478], [2.227, 1.326, 22.624], [3.887, 1.698, 18.525], [5.726, 7.948, 24.11], [3.978, 3.987, 23.727], [2.229, 4.134, 20.342], [5.728, 1.324, 22.624], [9.236, 9.58, 14.21], [3.932, 6.865, 18.539], [6.905, 2.811, 15.485], [3.975, 2.736, 22.141], [9.145, 0.338, 18.732], [5.736, 1.584, 20.396], [2.231, 5.135, 24.161], [3.977, 0.209, 22.339], [9.227, 6.581, 22.642], [2.226, 2.695, 24.095], [7.58, 4.34, 18.432], [2.238, 5.588, 18.869], [9.227, 10.392, 24.158], [10.978, 5.465, 22.349], [7.411, 8.293, 20.028], [10.976, 9.244, 23.737], [2.243, 0.306, 18.774], [0.86, 1.912, 18.397], [5.727, 2.694, 24.096], [10.969, 2.74, 22.143], [9.212, 5.609, 18.854], [5.727, 5.134, 24.16], [10.942, 8.305, 20.02], [10.968, 7.992, 22.156], [9.224, 7.949, 24.116], [2.229, 1.568, 20.513], [7.476, 2.738, 22.142], [7.443, 9.721, 18.374], [9.226, 1.328, 22.627], [7.454, 3.025, 20.057], [5.729, 6.576, 22.638], [7.478, 3.987, 23.73], [9.286, 1.582, 20.369], [7.494, 1.79, 18.43], [10.915, 9.796, 18.474], [5.668, 5.591, 18.69], [3.977, 9.243, 23.734], [7.479, 5.463, 22.346], [2.228, 10.39, 24.155], [11.005, 3.021, 20.07], [5.726, 10.39, 24.156], [2.224, 7.948, 24.108], [9.229, 5.136, 24.162], [3.975, 2.995, 20.07], [5.656, 0.398, 18.63], [7.477, 9.242, 23.736], [9.198, 4.131, 20.316], [2.227, 6.578, 22.638], [7.478, 0.21, 22.342], [3.975, 7.988, 22.153], [9.164, 9.367, 20.221], [10.948, 4.441, 18.566], [7.608, 9.879, 15.888], [2.379, 0.476, 16.687], [5.537, 0.758, 16.49], [3.848, 4.322, 18.469], [5.671, 8.64, 15.436], [4.011, 5.913, 15.651], [5.977, 10.125, 13.587], [6.416, 4.842, 14.73], [7.504, 7.073, 16.189], [2.244, 9.34, 20.205], [0.564, 6.7, 16.2], [9.239, 5.463, 16.626], [5.796, 7.348, 13.842], [11.024, 0.19, 15.567], [1.401, 2.292, 15.041], [3.529, 9.233, 15.8], [10.958, 7.003, 18.394], [3.129, 10.224, 13.732], [3.099, 2.679, 13.823], [3.996, 9.589, 18.29], [8.492, 3.111, 16.803], [2.34, 2.938, 16.956], [2.062, 5.311, 16.716]]}, "run_times": ["melt and quench of 2 cells with the learned potential PET-MAD, 64 runs (168 atoms): 2,908 to 5,626 s each on 4 vCPUs (AMD EPYC, Intel Xeon).", "r²SCAN relaxation, 120 runs (168 atoms): 112 to 866 s each on 16 vCPUs (AMD EPYC, Intel Xeon).", "HSE06 single point, 4 runs (168 atoms): 666 to 1,757 s each on 16 vCPUs (AMD EPYC, Intel Xeon)."]}